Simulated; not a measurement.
{"formula": "BeGa2I4", "space_group": "Cm", "property": "refractive index and optical absorption", "method": {"name": "r²SCAN+rVV10 by independent particles, moved to HSE06's gap, without excitons, local fields, phonons or spin–orbit coupling", "program": "dft", "known_error": "In our tests on 54 crystals with direct gaps over 1.2 eV, it missed the refractive index measured below the gap by 3% on average, while Abbe numbers were about a quarter too high, and absorption near the edge was often only half the measured."}, "notes": ["If p, d or f levels of I form a band edge, spin–orbit coupling mixes them, which can shrink the spread between polarisations.", "The onsets share the error of HSE06's gap. In our tests on 31 oxides and halides of Zn, Cd, Ga, In, Ge, Sn or Sb, HSE06's gap was nearly always narrower than the measured one, by 0.55 eV on average.", "Coordinates of k are in the reciprocal axes of the conventional cell.", "The remaining notes are on the crystal's structure and ground state.", "The gap of a halide in r²SCAN+rVV10 is typically 25 to 35% too narrow, by our tests."], "caution": "Some of these results are doubtful; see the notes after them.", "values": {"refractive_index_at_long_wavelengths": 2.39, "electronic_permittivity": 5.7, "refractive_index_at_589_nm": 2.57, "refractive_index_at_589_nm_by_polarisation": {"perpendicular to the ab plane": 2.49, "along b": 2.56, "along a": 2.66}, "birefringence_at_long_wavelengths": 0.124, "birefringence_at_589_nm": 0.169, "abbe_number": 9.3, "onset_of_direct_absorption_at_1_per_μm_eV": 3.23, "onset_above_band_gap_eV": 0.47, "onset_of_direct_absorption_at_10_per_μm_eV": 3.37, "direct_absorption_at_589_nm_per_μm": 0, "efficiency_of_an_ideal_solar_cell_0.5_μm_thick_by_direct_absorption_percent": 2.2}, "structure": {"cell": {"a": 9.223, "b": 8.288, "c": 6.713, "beta": 110.69}, "sites": [["Be", "2a", 0, 0, 0], ["Ga", "4b", 0.1426, 0.2834, 0.4412], ["I", "2a", 0.2697, 0, 0.2522], ["I", "2a", 0.8518, 0, 0.2372], ["I", "4b", 0.4582, 0.2507, 0.811]], "relaxed_in": "r²SCAN+rVV10", "starting_structure": "a calculated one from the Alexandria database"}, "ground_state": {"method": "r²SCAN+rVV10", "program": "dft", "energy_above_hull_meV_per_atom": 102, "magnetic_order": "none"}, "notes_on_the_results": {"notes": ["Every transition is moved up by 0.43 eV, which makes the least direct gap 3.23 eV, as in HSE06. The band gap in HSE06 is 2.76 eV, and without phonons nothing is absorbed between the two.", "The transition across r²SCAN+rVV10's least direct gap, at a point near k = (0, 0.62, 0.5), is allowed: its Kane energy 2|p|²/m is 2.08 eV, as a mean over polarisations.", "Some polarisation reaches 1 per μm at 3.23 eV, and at 3.36 eV all of them do, a spread of 0.13 eV. The first polarisation lies along b and the last at 3° from a, 90° apart.", "Up to 10 eV, the mean ε₂, smoothed by 0.1 eV, has peaks of 5.2 at 3.6 eV and 10 at 5.1 eV.", "Sunlight (AM1.5G) offers 3.4 mA/cm² above the band gap of 2.76 eV, of which a film 500 nm thick on a mirror, with no reflection at its front, absorbs 1.0 by direct transitions. With only the radiative loss of a perfect absorber with that gap, a film's efficiency would be 2.2%. With so indirect a gap a real film also absorbs with a phonon's help, as silicon does, and could be far more efficient.", "Spin–orbit coupling, which is left out, narrows the least direct gap by 0.23 eV, and may move the onsets by as much.", "The remaining notes are on the crystal's structure and ground state.", "The crystal's relaxation moved far from the starting structure."]}, "run_times": {"this_property": ["HSE06 single point with band energies (7 atoms, 45 k-points, bands at 9 k-points): 38 s on 16 vCPUs (Intel Xeon).", "r²SCAN+rVV10 single point with independent-particle optics (7 atoms, 75 k-points, 90 bands, k·p interpolation between the k-points): 67 s on 4 vCPUs (Intel Xeon).", "r²SCAN+rVV10 single point with independent-particle optics (7 atoms, 75 k-points, 1 k-point for the optics, 18 empty bands): 44 s on 4 vCPUs (Intel Xeon).", "Together these used 18 vCPU-minutes."]}}